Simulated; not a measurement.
{"formula": "Ba2VO4", "space_group": "I4/mmm", "property": "magnetic ground state among collinear orders", "method": {"name": "r²SCAN+U (U = 1 eV on V)", "program": "dft", "known_error": "On oxides and halides with a U in our tests, it told rightly whether a magnet has a net moment or is an antiferromagnet in 158 of 184, missed measured ordered moments by 0.3 μB on average, and gave an order to 10 of 11 that really have none. Its competing phases and elements may have used one too. Put on one zero, their energies agreed within 0.13 meV per atom in nine of ten, but about one magnetic run in fifty ended in another state."}, "notes": ["The moments are spins alone, and a site's is that within a sphere whose radius is about 0.4 of its atom's shortest bond.", "A label such as O2 counts that element's sites, in the structure's order.", "A U can give moments to a compound with one d electron that really has none, as it does the metal SrVO₃, and VO₂, whose ions really pair."], "caution": "Some of these results are doubtful; see the notes after them.", "values": {"magnetic_order": "antiferromagnetic", "kind_of_order_is_decided_in_this_method": true, "net_moment_μB_per_formula_unit": 0.0, "site_moments_μB": {"V": [0.78, -0.78], "O2": [0.04, -0.04]}, "list_of_orders": [{"order": "the ground state's order (spins opposed in all of the V–V pairs at 4.04 Å and half at 7.12 Å)", "energy_meV_per_magnetic_atom": -51}, {"order": "spins opposed in half of the V–V pairs at 4.04 Å and half at 7.12 Å", "energy_meV_per_magnetic_atom": -29}, {"order": "parallel spins", "energy_meV_per_magnetic_atom": 0}, {"order": "spins opposed in none of the V–V pairs at 4.04 Å and all at 7.12 Å", "energy_meV_per_magnetic_atom": 0.3}]}, "structure": {"cell": {"a": 4.037, "c": 13.047}, "sites": [["Ba", "4e", 0, 0, 0.3596], ["V", "2a", 0, 0, 0], ["O", "4c", 0, 0.5, 0], ["O", "4e", 0, 0, 0.1441]], "relaxed_in": "r²SCAN+U (U = 1 eV on V)", "starting_structure": "a calculated one from the Alexandria database"}, "ground_state": {"method": "r²SCAN+U", "program": "dft", "energy_above_hull_meV_per_atom": 21}, "notes_on_the_results": {"notes": ["By their coarse meshes of k-points, the list's energies can be several meV off.", "The crystal lies 21 meV per atom above another structure of this formula, one from the Materials Project in space group P2_1/c.", "The lowest calculated mixture of competing phases rests on the fitted energy of V, with which that metal's compounds are usually off by 0.1 eV for each of its atoms, and seldom by over 0.3. Alloys and other metal-rich compounds of V are left out in r²SCAN+U, and one of them might lower the mixture.", "Spins are opposed in all of the V–V pairs at 4.04 Å and in none at 5.71 Å. The spins form alternating (110) layers, 2.9 Å apart. The pairs that O bridges at over 140° are V–O–V at 4.04 Å (180°), all opposed.", "This is the lowest state found from six collinear starts. The list's distances and energies, per V, are from rougher runs with fewer k-points, on the structure relaxed from parallel spins. With the full k-points, and relaxed only where that promised a gain, this state lies 51 meV per V below parallel spins. Relaxing this order promised next to no gain, so its structure is the one to which the parallel start relaxed. The list leaves out the state without moments, which lies at +492.", "The electrons with a U may settle in several states, and this is the lowest that a search found in this cell."]}}